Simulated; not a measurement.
{"property": "capture of carriers at a defect's level", "host": "β-Ga₂O₃", "formula": "Ga2O3", "space_group": "C2/m", "defect": "S on a site of O next to an interstitial O", "symbol": "S_O–O_i", "level": "(-1/-2)", "lies_on": "site 2 of O's 3 kinds (4 Ga at a mean 2.01 Å in the crystal)", "method": "Every value is calculated by DFT, and not measured, in our plane-wave PAW DFT code. Each is under its method's name: the screened hybrid HSE06; DD-r²SCAN, which is r²SCAN with a share of 1/ε∞ = 0.265 of unscreened exact exchange; the middle-range hybrid HISS; or plain r²SCAN, whose gap is too narrow. The cell has 170 sites, on r²SCAN's lattice, with one mean-value k-point and smooth cutoffs centred on 510 eV (HSE06 and HISS) and 540 eV (DD-r²SCAN and r²SCAN). Each charge's start came from a search of many sites, shapes and spins in r²SCAN and HSE06, on an earlier build. HSE06 relaxed those starts. To find two states that a downhill path joins, one charge's structure is then given the other charge and relaxed. Each method relaxed both states at those spins, and followed each along the line through the minima, with closed shells kept unpolarised. Lower electronic states were searched for at both minima's structures, and not at the other points. The points take a looser SCF tolerance than the default, which moved a test's energy by under 0.2 meV. Where the carrier leaves its orbital on the defect, the difference of the two curves is extended as a straight line. Levels have Kumagai and Oba's correction (Phys. Rev. B 89, 195205), and count from that method's own band edges. The ions beyond the cell are added, as a second vibration that a point charge displaces, to the relaxation energies, Huang–Rhys factors, light, barriers and cross-sections. Cross-sections follow Alkauskas, Yan and Van de Walle (Phys. Rev. B 90, 075202), on each method's anharmonic curves. All take HSE06's electron–phonon coupling with the bands within 26 meV of the edge, uncorrected for the cell's charge, and a point charge's Sommerfeld factor at HSE06's harmonic mean mass. That analysis is by our own code. There is no spin–orbit coupling, dispersion term, vibrational entropy or narrowing of the gap by vibrations.", "lab_check": {"result": "This kind missed most of the marks that were set before it was compared with measurements. Only its levels passed. The figures are HSE06's, mostly for Si, Ge and GaN, and no gate oxide or silicon nitride was checked.", "levels": "Passed in HSE06 and DD-r²SCAN, and missed in the other two. 55 of 57 were found, and missed by 0.13 eV on average (10% of the gap), and by up to 0.67. DD-r²SCAN's missed by 0.13, HISS's by 0.18 and r²SCAN's by 0.28. Differences within a host missed by 0.14 eV, which is 90% of their mean size, though those over 0.2 eV had the right sign in 93% of pairs. The only three in oxides (Ga₂O₃ and ZnO) were all about 0.4 eV too shallow (34 to 71% of their depth). HSE06's gaps of GaN and AlN are 8% too narrow, and the other hybrids' 5 to 16% too wide. Oxides' gaps may be further off.", "relaxation_energies": "Missed. 20 were too large by 0.17 eV on average (53% of the measured mean), as an offset and not a factor, and the other hybrids' were larger still. In GaN about 0.07 eV of that comes from how the measured ones are defined. Changes within a host were good to 28%, and those over 0.1 eV had the right sign in 96% of pairs. Ten phonon energies were 37% too low, largely as they leave out the ions beyond the cell.", "light": "Missed. All 16 energies were too low, by 0.45 eV on average (17%; DD-r²SCAN's missed by 12% and HISS's by 11%) and by up to 1.3 in ZnO, though changes over 0.2 eV within a host all had the right sign. Ten widths in GaN were within 11% on average, but their order was unreliable.", "cross_sections": "Missed badly. 30 of 44 got a value. The 16 that release under three times their relaxation energy were off by a median factor of 10, and by up to 10⁵. The other 14 were off by a median factor of about 6,000, and by up to 10¹⁰ or more, nearly all too low, as were all 7 at attractive centres.", "barriers": "Missed. The cross-sections' own had a value for only 11, which missed by 0.02 eV on average, or as much as their size. Of the 16 classical barriers on the curves, 8 were under 0.1 eV, and the rest were 0.12 to 2.3 eV. So a high barrier or a small cross-section here doesn't show that the real capture is slow."}, "known_error": "A random sample, of 69 levels of 25 defects, was repeated in HSE06 in a cell about twice as large, at one k-point. In gaps over 2 eV the levels moved by 0.3% of the gap on average, the relaxation energies by 1.5% of their mean and the barriers by 5% of theirs. In narrower gaps those were 1.3%, 7% and 27%, the last mostly in a few cases. Cross-sections typically moved under twofold, but at worst by over 10⁵ (in Ge). By the later, fuller set of those repeats, about one in nine distances between the minima, and one in seven Huang–Rhys factors, moved by 10% or more. Searching 26 crossings in all coordinates changed their barriers by about 20% of their mean, and lowered 5 by over 0.1 eV. In a small cell, VASP's HSE06 repeated 172 sums of the two relaxation energies to 0.3% of their mean in the wider gaps, and to 0.5% in the narrower. In one more it ended in another electronic state, and was 55% higher. A barrier that rests on an extended curve is rough. Searching 61 defects again, with three times the random moves, found a lower state at 7 of their 183 stable charges (4%).", "definitions": "Q is the mass-weighted distance along the straight line from the higher charge's minimum (x = 0) to the lower's (x = 1). A charge's relaxation energy is its energy at the other's structure above its own minimum. Its phonon energy is from the cell's curvature along Q about that minimum, and its Huang–Rhys factor counts the phonons in its relaxation. A barrier on the curves is the least classical energy at which the two states meet, with the carrier at its band's edge. Tunnelling or a crossing off the line can make a real activation energy far lower, and a repulsive centre's field adds to it. Marcus's is (released − λ)²/4λ, for the mean relaxation energy λ, where the two are within twofold. A capture is inverted if it releases more than the final charge's relaxation energy. Light's energies are vertical ones, between the level and that band's edge. They're given where they lie in the gap and both charges keep the carrier on the defect, and don't show that it glows. A width is at half height, for a Gaussian. It takes one vibration along the line for all those in the cell, and so is narrower than they would give wherever soft and stiff ones both take part. A cross-section is for direct capture by many phonons alone, into one final structure, and is the coefficient over √(3kT/m), with the density-of-states mass. It leaves out capture through excited or hydrogen-like states, other vibrations, Auger capture and light, so a real one can be far larger. The carrier is taken to be in its band, though many oxides trap holes by themselves. A host's atom between the sites, with an empty site beside it, has sometimes just swung aside by about 1 Å, with its bonds whole. A small v is a vacancy.", "notes_with_values_in_HSE06_unless_they_name_another_method": ["In this host HSE06 traps a hole with no defect, about 0.24 eV from its band's edge. So a defect binds one only by as much as its level is deeper than that.", "Some of these results are doubtful; see the notes after them."], "band_gap_eV": {"HSE06": 4.21, "DD-r²SCAN": 5.54, "HISS": 5.39, "r²SCAN": 3.02}, "level_above_valence_band_eV": {"HSE06": 2.68, "DD-r²SCAN": 3.39, "HISS": 3.22, "r²SCAN": 1.93}, "distance_between_the_minima_u½Å": {"HSE06": 2.67, "DD-r²SCAN": 2.58, "HISS": 2.57, "r²SCAN": 2.65}, "longest_move_of_an_atom_Å": {"HSE06": 0.3, "DD-r²SCAN": 0.27, "HISS": 0.25, "r²SCAN": 0.31}, "part_of_each_relaxation_energy_from_ions_beyond_the_cell_eV": 0.3, "states": [{"charge": -1, "net_spin_μB": 1, "structure_in_HSE06": "One O lies between the sites, with 3 Ga at 1.96 to 2.10 Å and 4 O at 2.04 to 2.39 Å. One S lies on a 4-fold site of O, with 4 Ga at 2.19 to 2.33 Å and 1 O at 2.81 Å. Those two atoms are 3.02 Å apart.", "relaxation_energy_eV": {"HSE06": 1.42, "DD-r²SCAN": 1.52, "HISS": 1.57, "r²SCAN": 1.16}, "phonon_energy_meV": {"HSE06": 40, "DD-r²SCAN": 42, "HISS": 42, "r²SCAN": 37}, "Huang_Rhys_factor": {"HSE06": 32.0, "DD-r²SCAN": 33.0, "HISS": 34.0, "r²SCAN": 27.0}}, {"charge": -2, "net_spin_μB": 0, "structure_in_HSE06": "One O lies between the sites, with 3 Ga at 1.88 to 1.90 Å and 4 O at 2.40 to 2.44 Å. One S lies on a 4-fold site of O, with 4 Ga at 2.19 to 2.33 Å and 1 O at 2.81 Å. Those two atoms are 3.03 Å apart. Of the host's other atoms, these have drawn together: Ga–Ga from 3.30 to 2.73 Å and Ga–Ga from 3.30 to 2.72 Å.", "relaxation_energy_eV": {"HSE06": 1.76, "DD-r²SCAN": 1.82, "HISS": 1.89, "r²SCAN": 1.55}, "phonon_energy_meV": {"HSE06": 41, "DD-r²SCAN": 44, "HISS": 45, "r²SCAN": 38}, "Huang_Rhys_factor": {"HSE06": 40.0, "DD-r²SCAN": 39.0, "HISS": 39.0, "r²SCAN": 37.0}}], "electron_capture": {"reaction": "S_O–O_i(-1) + e⁻ → S_O–O_i(-2)", "centre": "repulsive", "energy_released_eV": {"HSE06": 1.53, "DD-r²SCAN": 2.15, "HISS": 2.17, "r²SCAN": 1.09}, "barrier_on_the_curves_eV": {"HSE06": 0.01, "DD-r²SCAN": 0.01, "HISS": 0.01, "r²SCAN": 0.03}, "Marcus's_barrier_eV": {"HSE06": 0.0, "DD-r²SCAN": 0.03, "HISS": 0.03, "r²SCAN": 0.01}, "emitted_light_eV": {"DD-r²SCAN": 0.33, "HISS": 0.27}, "absorbed_light_that_frees_the_carrier_eV": {"HSE06": 2.95, "DD-r²SCAN": 3.67, "HISS": 3.74, "r²SCAN": 2.25}, "direct_multiphonon_cross_section_at_300_K_cm²": {"HSE06": 1.9e-17, "DD-r²SCAN": 1.7e-17, "HISS": 1.8e-17, "r²SCAN": 8e-18}, "its_range_among_the_hybrids_in_decades": 0.0, "in_HSE06": {"coupling_eV_per_u½Å": 0.012, "coupling_taken_at": "S_O–O_i(-2)", "Sommerfeld_factor_at_300_K": 0.029, "coefficient_at_300_K_cm³_per_s": 4.2e-10, "cross_section_cm²": {"150 K": 7.8e-18, "450 K": 2.5e-17}, "its_activation_energy_near_300_K_eV": 0.02}}, "hole_capture": {"reaction": "S_O–O_i(-2) + h⁺ → S_O–O_i(-1)", "centre": "attractive", "energy_released_eV": {"HSE06": 2.68, "DD-r²SCAN": 3.39, "HISS": 3.22, "r²SCAN": 1.93}, "barrier_rests_on_an_extended_curve_in": "HSE06, DD-r²SCAN and HISS", "barrier_on_the_curves_eV": {"HSE06": "0.3 to 0.6, by where the extension begins"}, "Marcus's_barrier_eV": {"HSE06": 0.19, "DD-r²SCAN": 0.45, "HISS": 0.32, "r²SCAN": 0.06}, "emitted_light_eV": {"HSE06": 1.26, "DD-r²SCAN": 1.87, "HISS": 1.65, "r²SCAN": 0.77}, "its_width_at_0_K_eV": {"HSE06": 0.54, "DD-r²SCAN": 0.58, "HISS": 0.6, "r²SCAN": 0.46}, "absorbed_light_that_frees_the_carrier_eV": {"DD-r²SCAN": 5.21, "HISS": 5.12}, "doubts_on_the_cross_section": "An attractive centre often captures much faster through its hydrogen-like states.", "direct_multiphonon_cross_section_at_300_K_cm²": {"DD-r²SCAN": 1.6e-21, "HISS": 1.2e-20, "r²SCAN": 8.3e-17}, "its_range_among_the_hybrids_in_decades": 0.9, "in_HSE06": {"coupling_eV_per_u½Å": 0.003, "coupling_taken_at": "S_O–O_i(-1)", "Sommerfeld_factor_at_300_K": 56.0}}, "agreement_between_methods": {"the_level_lies": {"in the gap's upper half": "HSE06, DD-r²SCAN, HISS and r²SCAN"}, "the_lower_barrier_on_the_curves_is": {"the electron's": "DD-r²SCAN, HISS and r²SCAN"}, "the_electron's_capture_is": {"not inverted": "HSE06 and r²SCAN", "inverted": "DD-r²SCAN and HISS"}, "the_hole's_capture_is": {"inverted": "HSE06, DD-r²SCAN, HISS and r²SCAN"}, "range_of_λ_among_the_hybrids_as_percent_of_its_mean": 9}, "atoms_in_HSE06": {"orbital_that_takes_the_carrier": "By Löwdin's projections at x = 0.5 and one k-point, which can make like atoms differ, it has 57% on O1 (mostly p), 20% on O2 (mostly p) and 7% on O5 (mostly p), and 1% on the half of the atoms that is furthest from the defect.", "bonds_and_near_distances_that_change_most_Å_from_-1_to_-2": ["O1–O2 2.04 → 2.43", "Ga3–O1 2.095 → 1.900", "Ga2–O1 1.962 → 1.876", "Ga1–O1 1.962 → 1.877", "O5–Ga8 1.876 → 1.826", "Ga8–O6 2.108 → 2.149", "Ga7–O2 1.936 → 1.896"], "columns": "atom | place at x = 0, in Å from the defect's middle | move to x = 1, in Å | moments at x = 0 and 1, in μB | Bader charges likewise", "nearest_atoms": ["O1 | 0.42 0.00 1.45 | 0.08 0.00 -0.01 | 0.59 0.00 | -0.94 -1.35", "S1 | -0.42 0.00 -1.45 | 0.03 0.00 -0.01 | 0.00 0.00 | -0.99 -0.99", "Ga1 | 1.50 -1.50 2.12 | 0.01 0.06 -0.01 | 0.01 0.00 | 2.01 2.00", "Ga2 | 1.50 1.50 2.11 | 0.00 -0.06 -0.01 | 0.01 0.00 | 2.01 2.00", "O2 | -1.61 0.00 1.64 | -0.30 0.00 0.03 | 0.26 0.00 | -1.17 -1.32", "Ga3 | 1.50 0.00 -0.35 | -0.05 0.00 0.13 | 0.01 0.00 | 1.92 1.92", "Ga4 | -2.14 0.01 -0.09 | 0.04 0.00 -0.01 | 0.01 0.00 | 1.86 1.86", "Ga5 | -0.18 -1.61 -3.12 | 0.00 -0.01 -0.01 | 0.00 0.00 | 1.98 1.98", "Ga6 | -0.18 1.62 -3.12 | 0.01 0.00 -0.01 | 0.00 0.00 | 1.98 1.98", "O3 | 1.48 -1.77 0.26 | 0.01 -0.06 -0.01 | 0.02 0.00 | -1.34 -1.36", "O4 | 1.47 1.77 0.26 | 0.01 0.06 -0.01 | 0.02 0.00 | -1.34 -1.36", "O5 | 2.62 0.00 2.38 | 0.08 0.00 0.11 | 0.05 0.00 | -1.33 -1.35", "Ga7 | -1.71 -1.57 2.77 | -0.01 0.02 -0.03 | 0.00 0.00 | 2.05 2.05", "Ga8 | 4.49 0.00 2.63 | 0.04 0.00 -0.01 | 0.01 0.00 | 2.04 2.03", "O6 | 4.31 -1.52 4.07 | 0.02 -0.03 0.03 | 0.00 0.00 | -1.35 -1.35"]}, "curves_in_HSE06": {"columns": "x | Q in u½Å | the cell's energy in eV above its own minimum, of S_O–O_i(-1) | of S_O–O_i(-2). Brackets mark a point that the curve leaves out, as one charge's electrons are changing their state there or before it, and a dash one that wasn't obtained.", "points": ["-1.21 | -3.24 | (2.394) | –", "-0.92 | -2.45 | 1.421 | (4.583)", "-0.63 | -1.68 | 0.626 | (3.744)", "-0.33 | -0.89 | 0.163 | 2.625", "0.00 | 0.00 | 0.000 | 1.461", "0.25 | 0.67 | 0.082 | 0.808", "0.50 | 1.34 | 0.311 | 0.354", "0.75 | 2.00 | 0.666 | 0.088", "1.00 | 2.67 | 1.121 | 0.000", "1.32 | 3.52 | (1.744) | 0.140", "1.65 | 4.42 | (2.393) | 0.608", "1.98 | 5.30 | – | 1.418", "2.31 | 6.18 | – | 2.631"]}, "host_crystal": {"primitive_cell_Å": ["0.0000 3.0398 0.0000", "-1.3888 0.0000 5.6410", "6.1283 -1.5199 0.0022"], "supercell_matrix": [[-2, -2, -1], [-4, 1, 0], [1, -1, -2]], "nearest_image_Å": 12.6, "means_over_directions_in_r²SCAN": {"optical_permittivity": 3.78, "static_permittivity": 11.0, "mean_longitudinal_optical_phonon_meV": 80}, "masses_of_one_band_and_valley_in_HSE06": {"electron": {"density_of_states": 0.27, "harmonic_mean": 0.27}, "hole": {"density_of_states": 3.7, "harmonic_mean": 3.6}}}, "notes_on_the_results": {"notes_with_values_in_HSE06_unless_they_name_another_method": ["This S_O–O_i(-1) lies 0.40 eV above the lowest that was found at that charge, which lies on site 1 of O's 3 kinds (3 Ga at a mean 1.91 Å in the crystal). The level between the two charges' lowest states, which needs a change of site, is at 3.08 eV from the valence band's edge.", "S_O–O_i(-1) is never the lowest charge (a negative U), by at least 1.02 eV: 0 and -2 are equal at 4.11 eV from the valence band's edge, though their lowest states and its own aren't all on one kind of site.", "In the search for starts this pair at -1 and -2 lay above its separated parts at every Fermi level, so there it isn't bound, and would last only while they can't move.", "In HSE06 the range of the hole's barrier includes an extension from a point at which two orbitals seem to mix, which tends to be too high."]}, "run_times": ["HSE06 relaxation and search for lower electronic states in our DFT code, 4 runs (171 atoms): 25 to 49 s each on one H100.", "HSE06 in our DFT code: both charges' relaxations, the points of both curves, and the searches for lower electronic states (171 atoms): 219 s on one H100.", "HSE06 relaxation of the perfect supercell, and band edges in the primitive cell, in our DFT code (170 atoms): 19 s on one H200.", "HSE06 electron–phonon couplings with the band edges in our DFT code (171 atoms): 163 s on one H100.", "DD-r²SCAN in our DFT code: both charges' relaxations, the points of both curves, and the searches for lower electronic states (171 atoms): 254 s on one H100.", "DD-r²SCAN relaxation of the perfect supercell, and band edges in the primitive cell, in our DFT code (170 atoms): 17 s on one H200.", "HISS in our DFT code: both charges' relaxations, the points of both curves, and the searches for lower electronic states (171 atoms): 287 s on one H100.", "HISS relaxation of the perfect supercell, and band edges in the primitive cell, in our DFT code (170 atoms): 51 s on one H200.", "r²SCAN in our DFT code: both charges' relaxations, the points of both curves, and the searches for lower electronic states (171 atoms): 1,418 s on 32 vCPUs (AMD EPYC 9755).", "r²SCAN relaxation of the perfect supercell, and band edges in the primitive cell, in our DFT code (170 atoms): 20 s on 32 vCPUs (AMD EPYC)."]}